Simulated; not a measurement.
{"formula": "MgSnSi2O6", "space_group": "C2/c", "property": "band gap", "method": {"name": "HSE06, without phonons or spin–orbit coupling, but for the values that name the coupling", "program": "dft", "known_error": "In our tests on crystals other than halides to which it gave 4 to 6 eV, HSE06 missed 14 measured band gaps by 0.4 eV on average, nearly always too narrow, and 28 edges of absorption by as much, either way."}, "notes": ["The change that spin–orbit coupling makes to the gap is from HSE06 made self-consistent with it.", "Coordinates of k are in the reciprocal axes of the conventional cell."], "caution": "The crystal's structure or ground state is in some doubt; see the notes after the results.", "structure": {"cell": {"a": 10.694, "b": 9.626, "c": 5.437, "beta": 109.36}, "sites": [["Mg", "4e", 0, 0.2065, 0.25], ["Sn", "4e", 0, 0.6481, 0.25], ["Si", "8f", 0.2296, 0.0956, 0.7195], ["O", "8f", 0.0926, 0.1837, 0.6218], ["O", "8f", 0.1403, 0.3096, 0.1704], ["O", "8f", 0.2242, 0.011, 0.4519]], "relaxed_in": "r²SCAN", "starting_structure": "a calculated one from the Alexandria database"}, "values": {"band_gap_eV": 4.24, "gap_type": "indirect", "valence_top_at": "Γ", "conduction_bottom_at": "zone-boundary point k = (1, 0, 0)", "least_direct_gap_eV": 4.3, "least_direct_gap_at": "zone-boundary point k = (1, 0, 0)", "band_gap_with_spin_orbit_eV": 4.22, "least_direct_gap_with_spin_orbit_eV": 4.29}, "ground_state": {"method": "r²SCAN", "program": "dft", "energy_above_hull_meV_per_atom": 93, "band_gap_eV": 3.61, "band_gap_with_spin_orbit_eV": 3.6, "magnetic_order": "none"}, "notes_on_the_results": {"notes": ["The remaining notes are on the crystal's structure and ground state.", "Another structure of this formula, one from the Materials Project in space group Pbca, lies 16 meV per atom below the crystal."]}, "run_times": {"this_property": ["HSE06 single point with band energies, 2 runs (20 atoms): 17 s (24 k-points, bands at 3 k-points) and 20 s (18 k-points, bands at 1 k-point) on 16 vCPUs (Intel Xeon).", "HSE06+SOC single point with band energies (20 atoms, 18 k-points, bands at 1 k-point): 92 s on 16 vCPUs (Intel Xeon).", "Together these used 34 vCPU-minutes."]}}